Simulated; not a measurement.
{"formula": "Cs2USeBr5", "space_group": "I4mm", "property": "magnetic ground state among collinear orders", "method": {"name": "r²SCAN+U (U = 1 eV on uranium)", "program": "dft", "known_error": "On oxides and halides of Ce and uranium we have tested it on only two measured magnets, which are too few to give its error."}, "notes": ["The moments are spins alone, and a site's is that within a sphere whose radius is about 0.4 of its atom's shortest bond.", "A label such as Br1 counts that element's sites, in the structure's order.", "The values with spin–orbit coupling rest on a further run, with no atom moved and the spins started along c. All the others leave it out. A small change in an actinide's spin doesn't show that the coupling matters little.", "The moments on uranium are the spins alone, without the orbital moment, which opposes the spin and is usually as large or larger. The real moments on uranium, and their order, may be quite different, or they may vanish.", "In our tests on UO₂, CeO₂ and CeF₃, the gap in r²SCAN+U was about 1 to 3 eV too narrow (against the measured gaps in Chen and Kaltsoyannis, J. Phys. Chem. C 126, 11426, 2022; Lukens et al., Chemical Science, 2023; and Itoh et al., Journal of Luminescence, 2009).", "With spin–orbit coupling a gap in r²SCAN+U is usually too narrow, so it needn't be nearer the real one than the gap without."], "caution": "Some of these results are doubtful; see the notes after them.", "structure": {"cell": {"a": 7.849, "c": 11.195}, "sites": [["Cs", "4b", 0, 0.5, 0], ["U", "2a", 0, 0, 0.241], ["Se", "2a", 0, 0, 0.0135], ["Br", "2a", 0, 0, 0.4882], ["Br", "8c", 0.2487, 0.2487, 0.2507]], "relaxed_in": "r²SCAN+U (U = 1 eV on uranium)", "starting_structure": "a calculated one from the Alexandria database"}, "values": {"magnetic_order": "antiferromagnetic", "kind_of_order_is_decided_in_this_method": true, "net_moment_μB_per_formula_unit": 0.0, "site_moments_μB": {"U": [1.33, -1.33], "Se": [0.15, -0.15], "Br1": [0.06, -0.06], "Br2": [0.03, -0.03]}, "with_spin_orbit": {"sizes_of_spin_moments_μB": {"U": 1.19, "Se": 0.12}}, "without_it_on_the_same_k_points": {"sizes_of_spin_moments_μB": {"U": 1.33, "Se": 0.15}}, "list_of_orders": [{"order": "the ground state's order (spins opposed in none of the U–U pairs at 7.85 Å and all at 7.89 Å)", "energy_meV_per_magnetic_atom": -4.2}, {"order": "spins opposed in all of the U–U pairs at 7.85 Å and half at 7.89 Å", "energy_meV_per_magnetic_atom": -2.5}, {"order": "spins opposed in half of the U–U pairs at 7.85 Å and half at 7.89 Å", "energy_meV_per_magnetic_atom": -2.2}, {"order": "parallel spins", "energy_meV_per_magnetic_atom": 0}]}, "ground_state": {"method": "r²SCAN+U", "program": "dft", "energy_above_hull_meV_per_atom": 70}, "notes_on_the_results": {"notes": ["By their coarse meshes of k-points, the list's energies can be several meV off.", "Spins are parallel out to 7.85 Å, and opposed in all of the U–U pairs at 7.88 Å and in none at 11.10 Å. The spins form alternating (001) layers, 5.6 Å apart. With its spins parallel, the net moment is 1.00 μB per formula unit, which counts the spin outside the spheres too.", "This is the lowest state found from five collinear starts. The list's distances and energies, per U, are from rougher runs with fewer k-points, on the structure relaxed from parallel spins. With the two compared states relaxed and with the full k-points, this state lies 4.1 meV per U below parallel spins. The list leaves out the state without moments, which lies at +962.", "The electrons with a U may settle in several states, and this is the lowest that a search found in this cell."]}}